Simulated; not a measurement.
{"material": "amorphous Ca₀.₉Ti₀.₁O₁.₁ on 4H-SiC", "family": "amorphous insulators on GaN and silicon carbide", "design": {"channel": "4H-SiC", "host": "Ca", "guest": "Ti", "share": 0.1, "nitrogen": 0}, "what": "one periodic stack of amorphous Ca₀.₉Ti₀.₁O₁.₁ and 4H-SiC(0001), with two interfaces", "formula": "Ca44Ti5C120H24O66Si120", "method": "Quenched from the melt with the learned potential PET-MAD, and partly relaxed in r²SCAN with the channel's inner planes held. The barriers use this stack's line-up, HSE06 edges for the channel, and dielectric-dependent PBE0 edges for the vibrating glass. The channel is two mirrored halves, whose backs are capped with hydrogen and face each other across a gap.", "check_against_measurements": {"summary": "Barriers for holes were compared with 18 photoemission values from three groups, mostly of simple oxides on GaN. A change of insulator within one group's values was 0.63 eV off, against 1.03 eV for predicting no change, but among the metal oxides alone it was hardly better than predicting no change. Barriers for electrons failed the same check (1.6 eV off, no better than no change), and oxynitrides, the interface's own dipole and the other properties are unchecked.", "properties": {"barrier for holes": {"bar": "missed, with an error in a change of 0.63 eV, where 0.5 was allowed and predicting no change gives 1.03", "least_change_taken_as_resolved": "0.65 eV"}}, "failed": {"barrier for electrons": "an error in a change of 1.63 eV, against a bar of 0.50 and 1.60 for predicting no change"}}, "known_limit": "Against 12 measured cases on GaN and SiC, ten of this method's conduction edges were within about 0.8 eV, as often high as low. MgO's was about 3 eV too low, and that of an oxide of Al and Ti 1.5 eV too high. So a change in the barrier for electrons between insulators was no better than predicting none.", "caveats": ["By our own rule, a cell is partly crystallised if its cations' strongest Bragg peak is over half a perfect crystal's. Glassy ones have 0.15 to 0.4 of it, and some lie between.", "The hybrid's gaps of these glasses can miss those of real films by about 2 eV either way. Silica's is 9.9 eV against a measured 8.9 (Afanas'ev and Stesmans, 2000), and MgO's barriers on GaN are 2.3 eV for holes and 0.1 for electrons, against a measured 1.2 and 2.8 (Supardan and colleagues, 2019)."], "quench_ps": 13.8, "partly_crystallised": false, "strongest_bragg_peak_of_the_cations": 0.418, "barriers_ev": {"electrons": -0.327, "holes": 2.33}, "r2scan_gap_at_one_k_point_ev": 1.396, "largest_force_left_ev_angstrom": 0.077, "structure_from_learned_potential": {"lattice_angstrom": [[9.228, 5.328, 0.0], [-9.228, 5.328, 0.0], [0.0, 0.0, 50.574]], "sites_fractional": [["Si", 0.9945, 0.4932, 0.5429], ["Si", 0.1679, 0.8339, 0.5425], ["Si", 0.9982, 0.0059, 0.5426], ["Si", 0.1772, 0.3392, 0.5425], ["Si", 0.3291, 0.6702, 0.5425], ["Si", 0.3286, 0.1584, 0.5427], ["Si", 0.4995, 0.504, 0.5435], ["Si", 0.6664, 0.8336, 0.5342], ["Si", 0.5121, 0.0064, 0.5429], ["Si", 0.6621, 0.3415, 0.543], ["Si", 0.8442, 0.6758, 0.5426], ["Si", 0.8355, 0.1724, 0.5429], ["C", 0.1614, 0.6645, 0.5297], ["C", 0.3388, 0.9976, 0.5299], ["C", 0.1667, 0.1674, 0.5297], ["C", 0.3378, 0.508, 0.5295], ["C", 0.4998, 0.8349, 0.5291], ["C", 0.4936, 0.3341, 0.5301], ["C", 0.6703, 0.6673, 0.5299], ["C", 0.8314, 0.0034, 0.5291], ["C", 0.671, 0.1757, 0.53], ["C", 0.8329, 0.5033, 0.5299], ["C", 0.0051, 0.8418, 0.5294], ["C", 0.0041, 0.3327, 0.5298], ["Si", 0.165, 0.6656, 0.4925], ["Si", 0.3344, 0.9997, 0.4926], ["Si", 0.1669, 0.1667, 0.4925], ["Si", 0.3337, 0.5009, 0.4924], ["Si", 0.4989, 0.8335, 0.4914], ["Si", 0.4982, 0.3331, 0.4928], ["Si", 0.667, 0.6654, 0.4917], ["Si", 0.8339, 0.0016, 0.4914], ["Si", 0.6674, 0.1691, 0.4926], ["Si", 0.8336, 0.5005, 0.4926], ["Si", 0.0017, 0.835, 0.4924], ["Si", 0.0007, 0.3334, 0.4926], ["C", 0.1667, 0.5, 0.4797], ["C", 0.3333, 0.8333, 0.4797], ["C", 0.1667, 1.0, 0.4797], ["C", 0.3333, 0.3333, 0.4797], ["C", 0.5, 0.6667, 0.4797], ["C", 0.5, 0.1667, 0.4797], ["C", 0.6667, 0.5, 0.4797], ["C", 0.8333, 0.8333, 0.4797], ["C", 0.6667, 1.0, 0.4797], ["C", 0.8333, 0.3333, 0.4797], ["C", 0.0, 0.6667, 0.4797], ["C", 0.0, 0.1667, 0.4797], ["Si", 0.1667, 0.5, 0.4423], ["Si", 0.3333, 0.8333, 0.4423], ["Si", 0.1667, 1.0, 0.4423], ["Si", 0.3333, 0.3333, 0.4423], ["Si", 0.5, 0.6667, 0.4423], ["Si", 0.5, 0.1667, 0.4423], ["Si", 0.6667, 0.5, 0.4423], ["Si", 0.8333, 0.8333, 0.4423], ["Si", 0.6667, 1.0, 0.4423], ["Si", 0.8333, 0.3333, 0.4423], ["Si", 0.0, 0.6667, 0.4423], ["Si", 0.0, 0.1667, 0.4423], ["C", 0.1667, 0.6667, 0.4298], ["C", 0.3333, 0.0, 0.4298], ["C", 0.1667, 0.1667, 0.4298], ["C", 0.3333, 0.5, 0.4298], ["C", 0.5, 0.8333, 0.4298], ["C", 0.5, 0.3333, 0.4298], ["C", 0.6667, 0.6667, 0.4298], ["C", 0.8333, 0.0, 0.4298], ["C", 0.6667, 0.1667, 0.4298], ["C", 0.8333, 0.5, 0.4298], ["C", 0.0, 0.8333, 0.4298], ["C", 0.0, 0.3333, 0.4298], ["Si", 0.1667, 0.6667, 0.3925], ["Si", 0.3333, 0.0, 0.3925], ["Si", 0.1667, 0.1667, 0.3925], ["Si", 0.3333, 0.5, 0.3925], ["Si", 0.5, 0.8333, 0.3925], ["Si", 0.5, 0.3333, 0.3925], ["Si", 0.6667, 0.6667, 0.3925], ["Si", 0.8333, 0.0, 0.3925], ["Si", 0.6667, 0.1667, 0.3925], ["Si", 0.8333, 0.5, 0.3925], ["Si", 0.0, 0.8333, 0.3925], ["Si", 0.0, 0.3333, 0.3925], ["C", 1.0, 0.5, 0.3802], ["C", 0.1667, 0.8333, 0.3802], ["C", 0.0, 0.0, 0.3802], ["C", 0.1667, 0.3333, 0.3802], ["C", 0.3333, 0.6667, 0.3802], ["C", 0.3333, 0.1667, 0.3802], ["C", 0.5, 0.5, 0.3802], ["C", 0.6667, 0.8333, 0.3802], ["C", 0.5, 1.0, 0.3802], ["C", 0.6667, 0.3333, 0.3802], ["C", 0.8333, 0.6667, 0.3802], ["C", 0.8333, 0.1667, 0.3802], ["Si", 1.0, 0.5, 0.3427], ["Si", 0.1667, 0.8333, 0.3427], ["Si", 0.0, 0.0, 0.3427], ["Si", 0.1667, 0.3333, 0.3427], ["Si", 0.3333, 0.6667, 0.3427], ["Si", 0.3333, 0.1667, 0.3427], ["Si", 0.5, 0.5, 0.3427], ["Si", 0.6667, 0.8333, 0.3427], ["Si", 0.5, 1.0, 0.3427], ["Si", 0.6667, 0.3333, 0.3427], ["Si", 0.8333, 0.6667, 0.3427], ["Si", 0.8333, 0.1667, 0.3427], ["C", 0.1667, 0.6667, 0.3303], ["C", 0.3333, 0.0, 0.3303], ["C", 0.1667, 0.1667, 0.3303], ["C", 0.3333, 0.5, 0.3303], ["C", 0.5, 0.8333, 0.3303], ["C", 0.5, 0.3333, 0.3303], ["C", 0.6667, 0.6667, 0.3303], ["C", 0.8333, 0.0, 0.3303], ["C", 0.6667, 0.1667, 0.3303], ["C", 0.8333, 0.5, 0.3303], ["C", 0.0, 0.8333, 0.3303], ["C", 0.0, 0.3333, 0.3303], ["H", 0.1667, 0.6667, 0.3091], ["H", 0.3333, 0.0, 0.3091], ["H", 0.1667, 0.1667, 0.3091], ["H", 0.3333, 0.5, 0.3091], ["H", 0.5, 0.8333, 0.3091], ["H", 0.5, 0.3333, 0.3091], ["H", 0.6667, 0.6667, 0.3091], ["H", 0.8333, 0.0, 0.3091], ["H", 0.6667, 0.1667, 0.3091], ["H", 0.8333, 0.5, 0.3091], ["H", 0.0, 0.8333, 0.3091], ["H", 0.0, 0.3333, 0.3091], ["Si", 0.0078, 0.4986, 0.0], ["Si", 0.1649, 0.8331, 0.9996], ["Si", 0.0038, 0.0021, 0.9982], ["Si", 0.1625, 0.3302, 0.9986], ["Si", 0.3352, 0.6666, 0.0085], ["Si", 0.3349, 0.1672, 0.9984], ["Si", 0.503, 0.5032, 0.9977], ["Si", 0.6697, 0.8384, 0.9986], ["Si", 0.4941, 0.9973, 0.9993], ["Si", 0.6681, 0.3381, 0.9985], ["Si", 0.8343, 0.6738, 0.9991], ["Si", 0.8311, 0.1693, 0.9979], ["C", 0.1684, 0.6678, 0.0133], ["C", 0.3311, 0.9997, 0.0124], ["C", 0.1688, 0.1688, 0.0117], ["C", 0.3327, 0.4975, 0.0117], ["C", 0.5021, 0.835, 0.0128], ["C", 0.5011, 0.3366, 0.0114], ["C", 0.6658, 0.6693, 0.0118], ["C", 0.8354, 0.0037, 0.0112], ["C", 0.6636, 0.1669, 0.0113], ["C", 0.8391, 0.5043, 0.011], ["C", 0.0008, 0.8355, 0.0124], ["C", 0.9991, 0.3311, 0.0124], ["Si", 0.1659, 0.667, 0.0508], ["Si", 0.3329, 0.0009, 0.0494], ["Si", 0.1666, 0.1666, 0.0491], ["Si", 0.3333, 0.498, 0.0502], ["Si", 0.5016, 0.8348, 0.0506], ["Si", 0.5005, 0.3339, 0.049], ["Si", 0.6669, 0.6671, 0.0491], ["Si", 0.8343, 0.0009, 0.0489], ["Si", 0.6661, 0.1671, 0.0489], ["Si", 0.834, 0.5005, 0.049], ["Si", 0.0, 0.8343, 0.0494], ["Si", 0.999, 0.3318, 0.0495], ["C", 0.1667, 0.5, 0.0621], ["C", 0.3333, 0.8333, 0.0621], ["C", 0.1667, 1.0, 0.0621], ["C", 0.3333, 0.3333, 0.0621], ["C", 0.5, 0.6667, 0.0621], ["C", 0.5, 0.1667, 0.0621], ["C", 0.6667, 0.5, 0.0621], ["C", 0.8333, 0.8333, 0.0621], ["C", 0.6667, 1.0, 0.0621], ["C", 0.8333, 0.3333, 0.0621], ["C", 0.0, 0.6667, 0.0621], ["C", 0.0, 0.1667, 0.0621], ["Si", 0.1667, 0.5, 0.0996], ["Si", 0.3333, 0.8333, 0.0996], ["Si", 0.1667, 1.0, 0.0996], ["Si", 0.3333, 0.3333, 0.0996], ["Si", 0.5, 0.6667, 0.0996], ["Si", 0.5, 0.1667, 0.0996], ["Si", 0.6667, 0.5, 0.0996], ["Si", 0.8333, 0.8333, 0.0996], ["Si", 0.6667, 1.0, 0.0996], ["Si", 0.8333, 0.3333, 0.0996], ["Si", 0.0, 0.6667, 0.0996], ["Si", 0.0, 0.1667, 0.0996], ["C", 0.1667, 0.6667, 0.112], ["C", 0.3333, 0.0, 0.112], ["C", 0.1667, 0.1667, 0.112], ["C", 0.3333, 0.5, 0.112], ["C", 0.5, 0.8333, 0.112], ["C", 0.5, 0.3333, 0.112], ["C", 0.6667, 0.6667, 0.112], ["C", 0.8333, 0.0, 0.112], ["C", 0.6667, 0.1667, 0.112], ["C", 0.8333, 0.5, 0.112], ["C", 0.0, 0.8333, 0.112], ["C", 0.0, 0.3333, 0.112], ["Si", 0.1667, 0.6667, 0.1494], ["Si", 0.3333, 0.0, 0.1494], ["Si", 0.1667, 0.1667, 0.1494], ["Si", 0.3333, 0.5, 0.1494], ["Si", 0.5, 0.8333, 0.1494], ["Si", 0.5, 0.3333, 0.1494], ["Si", 0.6667, 0.6667, 0.1494], ["Si", 0.8333, 0.0, 0.1494], ["Si", 0.6667, 0.1667, 0.1494], ["Si", 0.8333, 0.5, 0.1494], ["Si", 0.0, 0.8333, 0.1494], ["Si", 0.0, 0.3333, 0.1494], ["C", 1.0, 0.5, 0.1617], ["C", 0.1667, 0.8333, 0.1617], ["C", 0.0, 0.0, 0.1617], ["C", 0.1667, 0.3333, 0.1617], ["C", 0.3333, 0.6667, 0.1617], ["C", 0.3333, 0.1667, 0.1617], ["C", 0.5, 0.5, 0.1617], ["C", 0.6667, 0.8333, 0.1617], ["C", 0.5, 1.0, 0.1617], ["C", 0.6667, 0.3333, 0.1617], ["C", 0.8333, 0.6667, 0.1617], ["C", 0.8333, 0.1667, 0.1617], ["Si", 1.0, 0.5, 0.1991], ["Si", 0.1667, 0.8333, 0.1991], ["Si", 0.0, 0.0, 0.1991], ["Si", 0.1667, 0.3333, 0.1991], ["Si", 0.3333, 0.6667, 0.1991], ["Si", 0.3333, 0.1667, 0.1991], ["Si", 0.5, 0.5, 0.1991], ["Si", 0.6667, 0.8333, 0.1991], ["Si", 0.5, 1.0, 0.1991], ["Si", 0.6667, 0.3333, 0.1991], ["Si", 0.8333, 0.6667, 0.1991], ["Si", 0.8333, 0.1667, 0.1991], ["C", 0.1667, 0.6667, 0.2116], ["C", 0.3333, 0.0, 0.2116], ["C", 0.1667, 0.1667, 0.2116], ["C", 0.3333, 0.5, 0.2116], ["C", 0.5, 0.8333, 0.2116], ["C", 0.5, 0.3333, 0.2116], ["C", 0.6667, 0.6667, 0.2116], ["C", 0.8333, 0.0, 0.2116], ["C", 0.6667, 0.1667, 0.2116], ["C", 0.8333, 0.5, 0.2116], ["C", 0.0, 0.8333, 0.2116], ["C", 0.0, 0.3333, 0.2116], ["H", 0.1667, 0.6667, 0.2328], ["H", 0.3333, 0.0, 0.2328], ["H", 0.1667, 0.1667, 0.2328], ["H", 0.3333, 0.5, 0.2328], ["H", 0.5, 0.8333, 0.2328], ["H", 0.5, 0.3333, 0.2328], ["H", 0.6667, 0.6667, 0.2328], ["H", 0.8333, 0.0, 0.2328], ["H", 0.6667, 0.1667, 0.2328], ["H", 0.8333, 0.5, 0.2328], ["H", 0.0, 0.8333, 0.2328], ["H", 0.0, 0.3333, 0.2328], ["O", 0.2582, 0.3289, 0.7862], ["O", 0.8829, 0.8567, 0.7372], ["O", 0.4695, 0.4471, 0.7386], ["Ca", 0.6292, 0.0425, 0.7094], ["Ca", 0.1051, 0.6211, 0.8242], ["Ca", 0.9565, 0.3938, 0.7061], ["O", 0.051, 0.6088, 0.6815], ["O", 0.7647, 0.9976, 0.6782], ["Ca", 0.5, 0.8225, 0.6582], ["O", 0.9747, 0.4652, 0.5746], ["O", 0.16, 0.8244, 0.7354], ["O", 0.1537, 0.5035, 0.7334], ["Ca", 0.4558, 0.1077, 0.7984], ["Ca", 0.6127, 0.3967, 0.7123], ["O", 0.2064, 0.7996, 0.8544], ["O", 0.9713, 0.4671, 0.9168], ["O", 0.6466, 0.3549, 0.5747], ["Ca", 0.2777, 0.4049, 0.7081], ["Ca", 0.8722, 0.5293, 0.948], ["O", 0.3356, 0.1634, 0.9664], ["O", 0.3505, 0.086, 0.8371], ["Ti", 0.7404, 0.2745, 0.7547], ["O", 0.2632, 0.8538, 0.9129], ["O", 0.665, 0.8501, 0.9667], ["Ca", 0.8391, 0.5031, 0.6565], ["O", 0.284, 0.7283, 0.6305], ["O", 0.2537, 0.5407, 0.9243], ["Ca", 0.1763, 0.9778, 0.9386], ["Ca", 0.9566, 0.7398, 0.7089], ["Ca", 0.0778, 0.6369, 0.602], ["O", 0.5117, 0.522, 0.5758], ["O", 0.9746, 0.0154, 0.5742], ["O", 0.2828, 0.0525, 0.6308], ["Ca", 0.8691, 0.0328, 0.9398], ["O", 0.0385, 0.5034, 0.9681], ["O", 0.8288, 0.1811, 0.9657], ["Ca", 0.0657, 0.9286, 0.6011], ["Ca", 0.3857, 0.5891, 0.6038], ["Ca", 0.1222, 0.1785, 0.8784], ["O", 0.0576, 0.9498, 0.6828], ["O", 0.2758, 0.1627, 0.9058], ["O", 0.6191, 0.7313, 0.6281], ["Ca", 0.086, 0.9382, 0.7649], ["Ca", 0.0548, 0.6112, 0.7595], ["Ca", 0.668, 0.6947, 0.9406], ["O", 0.5277, 0.8265, 0.7253], ["O", 0.1597, 0.8121, 0.9681], ["O", 0.3114, 0.1259, 0.5742], ["O", 0.0269, 0.2441, 0.9153], ["Ti", 0.0818, 0.4057, 0.9368], ["O", 0.9285, 0.0682, 0.6323], ["O", 0.9366, 0.3531, 0.633], ["Ca", 0.3168, 0.7654, 0.9466], ["Ca", 0.3136, 0.0539, 0.7157], ["O", 0.5453, 0.0059, 0.5744], ["O", 0.7252, 0.6071, 0.6865], ["Ca", 0.7311, 0.9573, 0.5998], ["O", 0.0446, 0.9612, 0.8554], ["O", 0.8368, 0.1666, 0.5752], ["O", 0.6752, 0.3505, 0.9665], ["O", 0.0498, 0.2729, 0.6814], ["Ca", 0.5055, 0.5009, 0.6593], ["Ca", 0.5042, 0.1681, 0.6568], ["O", 0.1171, 0.8344, 0.8034], ["Ca", 0.7487, 0.2779, 0.6013], ["Ca", 0.1668, 0.4972, 0.6555], ["Ca", 0.7083, 0.5875, 0.6039], ["Ca", 0.8197, 0.9147, 0.8671], ["O", 0.6622, 0.0766, 0.6328], ["O", 0.8478, 0.2021, 0.7392], ["O", 0.4775, 0.9719, 0.9678], ["O", 0.2102, 0.3538, 0.5739], ["Ca", 0.1395, 0.6428, 0.8894], ["Ca", 0.8592, 0.2807, 0.8867], ["Ca", 0.3655, 0.9359, 0.6005], ["O", 0.6149, 0.3889, 0.6323], ["O", 0.1609, 0.3358, 0.9664], ["O", 0.8968, 0.1415, 0.8564], ["Ca", 0.0403, 0.2583, 0.6022], ["O", 0.8281, 0.6831, 0.9671], ["O", 0.1647, 0.8295, 0.5749], ["O", 0.6942, 0.2254, 0.7897], ["O", 0.3765, 0.5991, 0.6799], ["O", 0.496, 0.5086, 0.9656], ["O", 0.4023, 0.2764, 0.6851], ["O", 0.4017, 0.9538, 0.6839], ["O", 0.0191, 0.4553, 0.792], ["Ca", 0.4042, 0.2991, 0.6018], ["O", 0.7895, 0.8568, 0.9082], ["O", 0.0136, 0.0022, 0.9664], ["O", 0.7519, 0.2585, 0.6776], ["O", 0.9885, 0.4645, 0.8549], ["O", 0.578, 0.192, 0.7344], ["Ca", 0.8383, 0.8414, 0.6565], ["Ti", 0.171, 0.9264, 0.8371], ["Ca", 0.3954, 0.0538, 0.8862], ["Ca", 0.6212, 0.1561, 0.9432], ["Ca", 0.3, 0.7265, 0.7124], ["Ca", 0.6374, 0.7094, 0.7299], ["O", 0.8304, 0.4616, 0.7396], ["Ca", 0.885, 0.288, 0.8243], ["Ca", 0.1744, 0.1668, 0.6574], ["O", 0.3315, 0.1202, 0.765], ["O", 0.2831, 0.3833, 0.631], ["Ti", 0.33, 0.2888, 0.7591], ["O", 0.9489, 0.7212, 0.6305], ["O", 0.6264, 0.1604, 0.8999], ["O", 0.8633, 0.6979, 0.5741], ["Ca", 0.9564, 0.0604, 0.7115], ["Ca", 0.0736, 0.3276, 0.7644], ["O", 0.1682, 0.2029, 0.7366], ["Ca", 0.1751, 0.8375, 0.6584], ["Ca", 0.3298, 0.3263, 0.9395], ["O", 0.3277, 0.692, 0.574], ["Ti", 0.8295, 0.1618, 0.6553]]}, "structure_after_r2scan": {"lattice_angstrom": [[9.228, 5.328, 0.0], [-9.228, 5.328, 0.0], [0.0, 0.0, 50.574]], "sites_fractional": [["Si", 0.9873, 0.4891, 0.5428], ["Si", 0.1704, 0.8283, 0.5429], ["Si", 0.0023, 0.0018, 0.5423], ["Si", 0.1716, 0.3411, 0.5426], ["Si", 0.3336, 0.6662, 0.5428], ["Si", 0.3231, 0.1572, 0.5426], ["Si", 0.5003, 0.4956, 0.543], ["Si", 0.6642, 0.8315, 0.5334], ["Si", 0.5083, 0.0095, 0.5428], ["Si", 0.6627, 0.3349, 0.543], ["Si", 0.838, 0.6776, 0.5428], ["Si", 0.8361, 0.1639, 0.5426], ["C", 0.1626, 0.6591, 0.5305], ["C", 0.3353, 0.997, 0.53], ["C", 0.1646, 0.1694, 0.5296], ["C", 0.3388, 0.5041, 0.5297], ["C", 0.4989, 0.8362, 0.5298], ["C", 0.4941, 0.3277, 0.5301], ["C", 0.6658, 0.6647, 0.5293], ["C", 0.8334, 0.9975, 0.5289], ["C", 0.6727, 0.1721, 0.5299], ["C", 0.8292, 0.504, 0.5303], ["C", 0.0067, 0.8372, 0.53], ["C", 0.9998, 0.3309, 0.5297], ["Si", 0.1652, 0.6642, 0.4928], ["Si", 0.3338, 0.9998, 0.4926], ["Si", 0.1665, 0.1673, 0.4925], ["Si", 0.3338, 0.5001, 0.4925], ["Si", 0.4987, 0.8337, 0.4914], ["Si", 0.498, 0.3316, 0.4927], ["Si", 0.6662, 0.665, 0.4914], ["Si", 0.8343, 0.0005, 0.4911], ["Si", 0.668, 0.1686, 0.4926], ["Si", 0.8328, 0.5009, 0.4928], ["Si", 0.0022, 0.834, 0.4926], ["Si", 0.9998, 0.3331, 0.4925], ["C", 0.1667, 0.5, 0.4797], ["C", 0.3333, 0.8333, 0.4797], ["C", 0.1667, 1.0, 0.4797], ["C", 0.3333, 0.3333, 0.4797], ["C", 0.5, 0.6667, 0.4797], ["C", 0.5, 0.1667, 0.4797], ["C", 0.6667, 0.5, 0.4797], ["C", 0.8333, 0.8333, 0.4797], ["C", 0.6667, 1.0, 0.4797], ["C", 0.8333, 0.3333, 0.4797], ["C", 0.0, 0.6667, 0.4797], ["C", 0.0, 0.1667, 0.4797], ["Si", 0.1667, 0.5, 0.4423], ["Si", 0.3333, 0.8333, 0.4423], ["Si", 0.1667, 1.0, 0.4423], ["Si", 0.3333, 0.3333, 0.4423], ["Si", 0.5, 0.6667, 0.4423], ["Si", 0.5, 0.1667, 0.4423], ["Si", 0.6667, 0.5, 0.4423], ["Si", 0.8333, 0.8333, 0.4423], ["Si", 0.6667, 1.0, 0.4423], ["Si", 0.8333, 0.3333, 0.4423], ["Si", 0.0, 0.6667, 0.4423], ["Si", 0.0, 0.1667, 0.4423], ["C", 0.1667, 0.6667, 0.4298], ["C", 0.3333, 0.0, 0.4298], ["C", 0.1667, 0.1667, 0.4298], ["C", 0.3333, 0.5, 0.4298], ["C", 0.5, 0.8333, 0.4298], ["C", 0.5, 0.3333, 0.4298], ["C", 0.6667, 0.6667, 0.4298], ["C", 0.8333, 0.0, 0.4298], ["C", 0.6667, 0.1667, 0.4298], ["C", 0.8333, 0.5, 0.4298], ["C", 0.0, 0.8333, 0.4298], ["C", 0.0, 0.3333, 0.4298], ["Si", 0.1667, 0.6667, 0.3925], ["Si", 0.3333, 0.0, 0.3925], ["Si", 0.1667, 0.1667, 0.3925], ["Si", 0.3333, 0.5, 0.3925], ["Si", 0.5, 0.8333, 0.3925], ["Si", 0.5, 0.3333, 0.3925], ["Si", 0.6667, 0.6667, 0.3925], ["Si", 0.8333, 0.0, 0.3925], ["Si", 0.6667, 0.1667, 0.3925], ["Si", 0.8333, 0.5, 0.3925], ["Si", 0.0, 0.8333, 0.3925], ["Si", 0.0, 0.3333, 0.3925], ["C", 1.0, 0.5, 0.3802], ["C", 0.1667, 0.8333, 0.3802], ["C", 0.0, 0.0, 0.3802], ["C", 0.1667, 0.3333, 0.3802], ["C", 0.3333, 0.6667, 0.3802], ["C", 0.3333, 0.1667, 0.3802], ["C", 0.5, 0.5, 0.3802], ["C", 0.6667, 0.8333, 0.3802], ["C", 0.5, 1.0, 0.3802], ["C", 0.6667, 0.3333, 0.3802], ["C", 0.8333, 0.6667, 0.3802], ["C", 0.8333, 0.1667, 0.3802], ["Si", 1.0, 0.5, 0.3427], ["Si", 0.1667, 0.8333, 0.3427], ["Si", 0.0, 0.0, 0.3427], ["Si", 0.1667, 0.3333, 0.3427], ["Si", 0.3333, 0.6667, 0.3427], ["Si", 0.3333, 0.1667, 0.3427], ["Si", 0.5, 0.5, 0.3427], ["Si", 0.6667, 0.8333, 0.3427], ["Si", 0.5, 1.0, 0.3427], ["Si", 0.6667, 0.3333, 0.3427], ["Si", 0.8333, 0.6667, 0.3427], ["Si", 0.8333, 0.1667, 0.3427], ["C", 0.1667, 0.6667, 0.3303], ["C", 0.3333, 0.0, 0.3303], ["C", 0.1667, 0.1667, 0.3303], ["C", 0.3333, 0.5, 0.3303], ["C", 0.5, 0.8333, 0.3303], ["C", 0.5, 0.3333, 0.3303], ["C", 0.6667, 0.6667, 0.3303], ["C", 0.8333, 0.0, 0.3303], ["C", 0.6667, 0.1667, 0.3303], ["C", 0.8333, 0.5, 0.3303], ["C", 0.0, 0.8333, 0.3303], ["C", 0.0, 0.3333, 0.3303], ["H", 0.1667, 0.6667, 0.3091], ["H", 0.3333, 0.0, 0.3091], ["H", 0.1667, 0.1667, 0.3091], ["H", 0.3333, 0.5, 0.3091], ["H", 0.5, 0.8333, 0.3091], ["H", 0.5, 0.3333, 0.3091], ["H", 0.6667, 0.6667, 0.3091], ["H", 0.8333, 0.0, 0.3091], ["H", 0.6667, 0.1667, 0.3091], ["H", 0.8333, 0.5, 0.3091], ["H", 0.0, 0.8333, 0.3091], ["H", 0.0, 0.3333, 0.3091], ["Si", 0.0063, 0.4966, 0.0002], ["Si", 0.1638, 0.8309, 0.0002], ["Si", 0.0033, 0.0002, 0.9986], ["Si", 0.1614, 0.3284, 0.9993], ["Si", 0.3344, 0.6647, 0.0088], ["Si", 0.3339, 0.1648, 0.9988], ["Si", 0.5002, 0.4997, 0.9982], ["Si", 0.6681, 0.8354, 0.9989], ["Si", 0.4924, 0.9948, 0.9996], ["Si", 0.6672, 0.337, 0.9987], ["Si", 0.8335, 0.6714, 0.9994], ["Si", 0.8314, 0.1677, 0.9981], ["C", 0.1673, 0.6655, 0.0134], ["C", 0.3303, 0.9979, 0.0126], ["C", 0.1681, 0.167, 0.0119], ["C", 0.3315, 0.4958, 0.012], ["C", 0.5013, 0.8331, 0.0129], ["C", 0.5002, 0.3343, 0.0116], ["C", 0.6646, 0.6668, 0.0118], ["C", 0.8346, 0.0017, 0.0112], ["C", 0.6631, 0.1653, 0.011], ["C", 0.8381, 0.5026, 0.0111], ["C", 0.9998, 0.8337, 0.0125], ["C", 0.9981, 0.3296, 0.0126], ["Si", 0.1659, 0.6666, 0.0509], ["Si", 0.3327, 0.0005, 0.0495], ["Si", 0.1664, 0.1662, 0.0492], ["Si", 0.333, 0.498, 0.0504], ["Si", 0.5012, 0.8342, 0.0507], ["Si", 0.5004, 0.3335, 0.049], ["Si", 0.6667, 0.6666, 0.0492], ["Si", 0.8341, 0.0004, 0.0488], ["Si", 0.6658, 0.1667, 0.0488], ["Si", 0.834, 0.5001, 0.049], ["Si", 0.9999, 0.8341, 0.0495], ["Si", 0.9987, 0.3314, 0.0496], ["C", 0.1667, 0.5, 0.0621], ["C", 0.3333, 0.8333, 0.0621], ["C", 0.1667, 1.0, 0.0621], ["C", 0.3333, 0.3333, 0.0621], ["C", 0.5, 0.6667, 0.0621], ["C", 0.5, 0.1667, 0.0621], ["C", 0.6667, 0.5, 0.0621], ["C", 0.8333, 0.8333, 0.0621], ["C", 0.6667, 1.0, 0.0621], ["C", 0.8333, 0.3333, 0.0621], ["C", 0.0, 0.6667, 0.0621], ["C", 0.0, 0.1667, 0.0621], ["Si", 0.1667, 0.5, 0.0996], ["Si", 0.3333, 0.8333, 0.0996], ["Si", 0.1667, 1.0, 0.0996], ["Si", 0.3333, 0.3333, 0.0996], ["Si", 0.5, 0.6667, 0.0996], ["Si", 0.5, 0.1667, 0.0996], ["Si", 0.6667, 0.5, 0.0996], ["Si", 0.8333, 0.8333, 0.0996], ["Si", 0.6667, 1.0, 0.0996], ["Si", 0.8333, 0.3333, 0.0996], ["Si", 0.0, 0.6667, 0.0996], ["Si", 0.0, 0.1667, 0.0996], ["C", 0.1667, 0.6667, 0.112], ["C", 0.3333, 0.0, 0.112], ["C", 0.1667, 0.1667, 0.112], ["C", 0.3333, 0.5, 0.112], ["C", 0.5, 0.8333, 0.112], ["C", 0.5, 0.3333, 0.112], ["C", 0.6667, 0.6667, 0.112], ["C", 0.8333, 0.0, 0.112], ["C", 0.6667, 0.1667, 0.112], ["C", 0.8333, 0.5, 0.112], ["C", 0.0, 0.8333, 0.112], ["C", 0.0, 0.3333, 0.112], ["Si", 0.1667, 0.6667, 0.1494], ["Si", 0.3333, 0.0, 0.1494], ["Si", 0.1667, 0.1667, 0.1494], ["Si", 0.3333, 0.5, 0.1494], ["Si", 0.5, 0.8333, 0.1494], ["Si", 0.5, 0.3333, 0.1494], ["Si", 0.6667, 0.6667, 0.1494], ["Si", 0.8333, 0.0, 0.1494], ["Si", 0.6667, 0.1667, 0.1494], ["Si", 0.8333, 0.5, 0.1494], ["Si", 0.0, 0.8333, 0.1494], ["Si", 0.0, 0.3333, 0.1494], ["C", 1.0, 0.5, 0.1617], ["C", 0.1667, 0.8333, 0.1617], ["C", 0.0, 0.0, 0.1617], ["C", 0.1667, 0.3333, 0.1617], ["C", 0.3333, 0.6667, 0.1617], ["C", 0.3333, 0.1667, 0.1617], ["C", 0.5, 0.5, 0.1617], ["C", 0.6667, 0.8333, 0.1617], ["C", 0.5, 1.0, 0.1617], ["C", 0.6667, 0.3333, 0.1617], ["C", 0.8333, 0.6667, 0.1617], ["C", 0.8333, 0.1667, 0.1617], ["Si", 1.0, 0.5, 0.1991], ["Si", 0.1667, 0.8333, 0.1991], ["Si", 0.0, 0.0, 0.1991], ["Si", 0.1667, 0.3333, 0.1991], ["Si", 0.3333, 0.6667, 0.1991], ["Si", 0.3333, 0.1667, 0.1991], ["Si", 0.5, 0.5, 0.1991], ["Si", 0.6667, 0.8333, 0.1991], ["Si", 0.5, 1.0, 0.1991], ["Si", 0.6667, 0.3333, 0.1991], ["Si", 0.8333, 0.6667, 0.1991], ["Si", 0.8333, 0.1667, 0.1991], ["C", 0.1667, 0.6667, 0.2116], ["C", 0.3333, 0.0, 0.2116], ["C", 0.1667, 0.1667, 0.2116], ["C", 0.3333, 0.5, 0.2116], ["C", 0.5, 0.8333, 0.2116], ["C", 0.5, 0.3333, 0.2116], ["C", 0.6667, 0.6667, 0.2116], ["C", 0.8333, 0.0, 0.2116], ["C", 0.6667, 0.1667, 0.2116], ["C", 0.8333, 0.5, 0.2116], ["C", 0.0, 0.8333, 0.2116], ["C", 0.0, 0.3333, 0.2116], ["H", 0.1667, 0.6667, 0.2328], ["H", 0.3333, 0.0, 0.2328], ["H", 0.1667, 0.1667, 0.2328], ["H", 0.3333, 0.5, 0.2328], ["H", 0.5, 0.8333, 0.2328], ["H", 0.5, 0.3333, 0.2328], ["H", 0.6667, 0.6667, 0.2328], ["H", 0.8333, 0.0, 0.2328], ["H", 0.6667, 0.1667, 0.2328], ["H", 0.8333, 0.5, 0.2328], ["H", 0.0, 0.8333, 0.2328], ["H", 0.0, 0.3333, 0.2328], ["O", 0.2793, 0.2756, 0.7865], ["O", 0.8947, 0.7946, 0.736], ["O", 0.4858, 0.3807, 0.7391], ["Ca", 0.6433, 0.975, 0.709], ["Ca", 0.0162, 0.548, 0.8234], ["Ca", 0.9713, 0.3267, 0.706], ["O", 0.0657, 0.5441, 0.6818], ["O", 0.7788, 0.9352, 0.6773], ["Ca", 0.5173, 0.7588, 0.6573], ["O", 0.9518, 0.4587, 0.5743], ["O", 0.172, 0.7617, 0.7357], ["O", 0.1676, 0.4397, 0.7341], ["Ca", 0.4587, 0.0404, 0.8006], ["Ca", 0.628, 0.3342, 0.7119], ["O", 0.1542, 0.7129, 0.8531], ["O", 0.953, 0.4411, 0.9165], ["O", 0.6495, 0.3341, 0.5752], ["Ca", 0.2957, 0.3432, 0.7089], ["Ca", 0.8722, 0.5273, 0.9478], ["O", 0.334, 0.1584, 0.9668], ["O", 0.3483, 0.0084, 0.8389], ["Ti", 0.7493, 0.2066, 0.7542], ["O", 0.2544, 0.8381, 0.9133], ["O", 0.6613, 0.8434, 0.9668], ["Ca", 0.8567, 0.4421, 0.6555], ["O", 0.2984, 0.665, 0.6315], ["O", 0.2377, 0.5306, 0.9245], ["Ca", 0.1729, 0.9703, 0.94], ["Ca", 0.9715, 0.6777, 0.7083], ["Ca", 0.1075, 0.6064, 0.6002], ["O", 0.5177, 0.4979, 0.5752], ["O", 0.9894, 0.0036, 0.5744], ["O", 0.3052, 0.9988, 0.6307], ["Ca", 0.8607, 0.0187, 0.9408], ["O", 0.0355, 0.4998, 0.9681], ["O", 0.8322, 0.1794, 0.9657], ["Ca", 0.0997, 0.9232, 0.6008], ["Ca", 0.3783, 0.5324, 0.6019], ["Ca", 0.1054, 0.1415, 0.8814], ["O", 0.0751, 0.8885, 0.6826], ["O", 0.277, 0.1519, 0.9069], ["O", 0.6384, 0.6675, 0.63], ["Ca", 0.0939, 0.8805, 0.7639], ["Ca", 0.0668, 0.5443, 0.7583], ["Ca", 0.6628, 0.6821, 0.942], ["O", 0.5398, 0.7618, 0.7265], ["O", 0.1578, 0.8069, 0.9687], ["O", 0.2889, 0.1251, 0.5739], ["O", 0.0246, 0.2281, 0.9164], ["Ti", 0.0686, 0.3886, 0.9376], ["O", 0.9449, 0.0008, 0.6307], ["O", 0.9394, 0.2771, 0.6335], ["Ca", 0.3142, 0.7583, 0.948], ["Ca", 0.3322, 0.9901, 0.7164], ["O", 0.5326, 0.0238, 0.5747], ["O", 0.7427, 0.5441, 0.6863], ["Ca", 0.7716, 0.8862, 0.5978], ["O", 0.0499, 0.9243, 0.8577], ["O", 0.8411, 0.1388, 0.5744], ["O", 0.6757, 0.3508, 0.9665], ["O", 0.0866, 0.2206, 0.6839], ["Ca", 0.5267, 0.4481, 0.6585], ["Ca", 0.5171, 0.1073, 0.6576], ["O", 0.0893, 0.7873, 0.8047], ["Ca", 0.7352, 0.2207, 0.5997], ["Ca", 0.1832, 0.433, 0.6559], ["Ca", 0.735, 0.5411, 0.6021], ["Ca", 0.8219, 0.8696, 0.8685], ["O", 0.6622, 0.0053, 0.6316], ["O", 0.8606, 0.137, 0.7395], ["O", 0.4744, 0.967, 0.9681], ["O", 0.1888, 0.3679, 0.5743], ["Ca", 0.1377, 0.6268, 0.8934], ["Ca", 0.8388, 0.245, 0.8864], ["Ca", 0.3873, 0.8757, 0.6024], ["O", 0.6356, 0.3308, 0.6325], ["O", 0.1581, 0.3317, 0.967], ["O", 0.891, 0.0943, 0.8587], ["Ca", 0.0486, 0.2026, 0.6013], ["O", 0.8276, 0.6792, 0.9674], ["O", 0.176, 0.8128, 0.5754], ["O", 0.6915, 0.1511, 0.7886], ["O", 0.3937, 0.5381, 0.6805], ["O", 0.4881, 0.5014, 0.9661], ["O", 0.4181, 0.2148, 0.6852], ["O", 0.4158, 0.8889, 0.6844], ["O", 0.015, 0.3909, 0.7919], ["Ca", 0.4382, 0.2559, 0.6028], ["O", 0.7992, 0.8385, 0.9101], ["O", 0.0133, 0.0002, 0.9667], ["O", 0.761, 0.1901, 0.677], ["O", 0.8897, 0.3772, 0.8495], ["O", 0.5902, 0.126, 0.733], ["Ca", 0.8566, 0.7817, 0.6559], ["Ti", 0.1576, 0.8685, 0.8384], ["Ca", 0.3924, 0.0394, 0.8879], ["Ca", 0.6224, 0.1529, 0.9447], ["Ca", 0.3157, 0.6627, 0.7121], ["Ca", 0.6514, 0.6464, 0.7295], ["O", 0.841, 0.3941, 0.7392], ["Ca", 0.8656, 0.211, 0.8231], ["Ca", 0.1956, 0.1123, 0.6581], ["O", 0.3455, 0.0566, 0.7664], ["O", 0.2994, 0.3263, 0.6301], ["Ti", 0.345, 0.2254, 0.7598], ["O", 0.9692, 0.6633, 0.6298], ["O", 0.6157, 0.1285, 0.902], ["O", 0.837, 0.7131, 0.5742], ["Ca", 0.9743, 0.001, 0.7104], ["Ca", 0.0885, 0.2684, 0.766], ["O", 0.1804, 0.1378, 0.7383], ["Ca", 0.1888, 0.7757, 0.6583], ["Ca", 0.3214, 0.3167, 0.9405], ["O", 0.3466, 0.683, 0.575], ["Ti", 0.8261, 0.094, 0.6529]]}, "definitions": "The barrier for holes is the channel's valence edge less the insulator's, and that for electrons is the insulator's conduction edge less the channel's. By our own rule, the glass's valence edge passes over one filled level for every 20 anions, which in oxides usually puts it 0.2 to 0.7 eV under the highest, and with nitrogen can put it further. Its conduction edge passes over up to as many empty levels that are spread over fewer than ten atoms.", "run_times": ["r²SCAN and HSE06 on the channel's crystal (8 atoms): 8 s on 16 vCPUs (Intel Xeon).", "melt, quench and vibrations of the glass with PET-MAD, 6 runs (111 atoms): 1,732 to 2,716 s each on 4 vCPUs (AMD EPYC).", "r²SCAN relaxation of the glass in the DFT code, 6 runs (111 atoms): 179 to 905 s each on 16 vCPUs (AMD EPYC, Intel Xeon).", "levels of the glass in the DFT code, once with HSE06 and twice with dielectric-dependent PBE0, 6 runs (111 atoms): 322 to 763 s each on 16 vCPUs (AMD EPYC, Intel Xeon).", "melt and quench of the insulator on the channel with PET-MAD, 10 runs (283 atoms): 867 to 1,650 s each on 16 vCPUs (AMD EPYC, Intel Xeon).", "r²SCAN relaxation of the stack in the DFT code, 10 runs (379 atoms): 303 to 1,277 s each on 16 vCPUs (AMD EPYC, Intel Xeon)."]}